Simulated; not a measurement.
{"formula": "Sr4SeS3", "space_group": "C2/m", "property": "point defect", "of": {"defect": "Er on Sr's site", "site": ["Sr", "4i", 0.3714, 0, 0.129]}, "method": {"name": "r²SCAN+rVV10 supercell at one k-point, searched from several starting structures in PBEsol, corrected for its size, and set against HSE06's band edges, with the 4f electrons of Er held in the core, as many as Er³⁺ has", "program": "VASP 6.6.1, with our DFT code for the band edges and the permittivity, and pydefect 0.10.1 for the correction", "known_error": "This sort of defect wasn't checked systematically, but donors' levels deeper than 0.1 eV were 0.4 eV from measured ones on average, and anion vacancies' 0.6 eV; any level at which the 4f shell of Er gains or loses an electron is missing, and so is any charge that needs one; formation energies were 0.5 eV off for Schottky and Frenkel pairs, nearly all in halides, and a like calculation of neutral oxygen vacancies was 0.8 eV off."}, "notes": ["Charges from +1 to −1 were calculated, in a supercell of 48 atoms whose images lie 11.4 Å apart. There, at one mean-value k-point, away from Γ, VASP relaxed eleven defect structures with PBEsol, and then, with r²SCAN+rVV10, the best at each charge that the defect held. A relaxation stops, often at its first step in the second functional, once it is predicted to gain under 4 meV more in the first or 8 meV in the second, and that gain is counted. One that runs out of steps may have up to 50 meV left. The size correction (after Kumagai and Oba) uses a static permittivity of 10.3. Of two sites it is on the one that is lowest at a charge of +1, by 0.01 eV in PBEsol. Its other charges were started only there, and on another site its levels may differ.", "The remaining notes are on the crystal's structure and ground state.", "The gap in r²SCAN+rVV10 is typically 20 to 30% too narrow, by our tests."], "caution": "Some of these results are doubtful; see the notes after them.", "values": {"host_band_gap_eV": 3.27, "stable_charges": [1, 0], "transition_levels": [{"charges": "+1/0", "above_valence_band_eV": 3.22, "below_conduction_band_eV": 0.05, "kind": "shallow donor"}], "formation_energy_with_fermi_level_at_valence_band_top_eV": {"+1": -2.52, "0": 0.7}, "formation_energy_with_fermi_level_in_mid_gap_eV": -0.89, "growth_for_these_energies": {"favours_the_defect": "most", "chemical_potentials_from_elements_at_0_K_eV": {"Er": 0.0, "Sr": -0.41}, "in_equilibrium_with": ["the phases into which the crystal would decompose, in its place", "solid SrS from the Materials Project", "solid ErS from the Materials Project"]}}, "structure": {"cell": {"a": 14.241, "b": 4.293, "c": 7.44, "beta": 100.04}, "sites": [["Sr", "4i", 0.1255, 0, 0.3804], ["Sr", "4i", 0.3714, 0, 0.129], ["Se", "2a", 0, 0, 0], ["S", "2d", 0, 0.5, 0.5], ["S", "4i", 0.2514, 0, 0.7491]], "relaxed_in": "r²SCAN+rVV10", "starting_structure": "a calculated one from the Materials Project"}, "ground_state": {"method": "r²SCAN+rVV10", "program": "our DFT code", "energy_above_hull_meV_per_atom": 5, "magnetic_order": "none"}, "notes_on_the_results": {"notes": ["Aligned by the mean electrostatic potential, HSE06's valence-band top lies 0.37 eV below r²SCAN+rVV10's, and its conduction-band bottom 0.21 eV above r²SCAN+rVV10's, whose gap is 2.70 eV with the supercell's settings. Unless it is said below, a deep level stays put while those edges move, so its depth changes by that edge's shift.", "The level (+1/0) is shallow: no deeper state of its electron was found by a search that began in PBEsol, and a hydrogen-like model with a calculated band mass of 0.41 free-electron masses binds it by roughly 0.052 eV.", "At a charge of +1, it has 4 S at 2.77 to 2.82 Å and 2 Se at 2.91 Å, where Sr had 4 S at 3.01 to 3.04 Å and 2 Se at 3.08 Å.", "These energies put the crystal 5 meV per atom above its competing phases of other formulas, which is within the functional's error, so it is taken as level with them, which narrows the chemical potentials' range or fixes them.", "The 4f electrons of Er are held in the core, so any band edge, level or trapping that they would bring is left out. At a charge of −1 the extra electrons spread widely from each of the search's usual starting structures that settled in PBEsol, whose conduction band lies too low. So four distorted starting structures were relaxed again at a k-point where that band lies 0.33 eV higher. None gave a settled structure with those electrons localised in the gap. A DX centre isn't ruled out.", "With the Fermi level less than 2.52 eV above the valence-band top its energy is below zero, so it would form until it had pushed the Fermi level back.", "Only the nearest neighbours are listed, so longer bonds may be left out. HSE06 often makes so wide a gap too narrow, by a few tenths of an eV or, in the widest, by over 2 eV, so levels may lie further from one edge or both than is given, and one just inside the true gap may be missed. The edges' error also passes into the formation energies of charged states, and of those with a shallow or localised carrier."]}, "run_times": {"this_property": ["Our DFT code, r²SCAN single point, 2 runs (8 atoms): 8 s (48 k-points) and 12 s (200 k-points) on 4 vCPUs (AMD EPYC).", "Our DFT code, r²SCAN single point with band energies, 3 runs (8 atoms, 48 k-points): from 8 s (bands at 15 k-points) to 19 s (bands at 97 k-points) on 4 vCPUs (AMD EPYC), summing to 37 s.", "Our DFT code, HSE06 single point (8 atoms, 48 k-points): 23 s on 16 vCPUs (AMD EPYC).", "Our DFT code, r²SCAN single point with band energies (8 atoms, 80 k-points, bands at 4 k-points): 8 s on 4 vCPUs (AMD EPYC 9R45).", "Our DFT code, r²SCAN DFPT Γ-point phonons, permittivity and Born charges with their ground state (8 atoms, 48 k-points, further k-points of its own for the field's response): 2.2 min on 4 vCPUs (Intel Xeon Platinum 8488C).", "pydefect, finite-size charge corrections, 11 runs: 1 to 3 s each on 4 vCPUs, summing to 22 s.", "Its runs, timed or not, include those on the perfect crystal, and any on an element, but not those behind its hull of competing phases."]}}